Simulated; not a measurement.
{"formula": "K3U2NpO9", "space_group": "P-3m1", "property": "orbital make-up of the electronic states", "method": {"name": "r²SCAN+U (U = 1 eV on uranium and 1 eV on Np), with Löwdin's projections of the states", "program": "dft", "known_error": "We haven't tested it with a U on an f shell, and without a U another choice of orbitals often changes a share by 10 to 60% of itself, and typically moves a centre by 0.1 eV, or by 0.3 for an early metal's d and 0.7 for a metal's p."}, "notes": ["The DFT code projects the states on free atoms' orbitals, made orthogonal by Löwdin's method, and our own script averages over energy, so counts and shares are approximate.", "A shell's centre is the mean energy of the middle 80% of its filled states, over all its element's atoms, and its marks are the means around their 10% and 90% points. Its count includes its share of the bonds, so a formally empty shell has one too.", "What a shell has below the lowest energy that is counted, as in the 2s bands of N, O and F, is left out, so its count can be short.", "Energies are from the valence-band top, and states are counted down to −12 eV, or −17 for K 3p. A shell may have gaps between its marks, so its centre is a mean and needn't be a level. Weight in a distant band can pull a mark far out, and the centre too.", "The U lowers the filled states of the shell that it acts on and raises the empty ones, so these figures depend on its size.", "In reality the 5f states of U and Np are much changed by spin–orbit coupling and by correlation, which are left out, so their figures are only a rough guide.", "The shares of the highest filled and the lowest empty state are means over any states that are degenerate with them. Those within 0.3 eV can differ, since a flatter band nearby can outweigh that state.", "The rest of the states lies in shells that aren't named, such as most elements' outer s, or in no orbital, as between the atoms. Most metals' empty p shells aren't projected on, so their neighbours' counts and shares take in part of that weight.", "The d shells of U and Np are wide enough to take in part of the neighbours' states, so their weight in the filled states can be too high.", "The remaining notes are on the crystal's structure and ground state.", "The ground state's moments on uranium and neptunium are the spins alone, without the orbital moments that spin–orbit coupling brings. The real moments on uranium and neptunium, and their order, may be quite different, or they may vanish.", "In our tests on UO₂, CeO₂ and CeF₃, the gap in r²SCAN+U was about 1 to 3 eV too narrow (against the measured gaps in Chen and Kaltsoyannis, J. Phys. Chem. C 126, 11426, 2022; Lukens et al., Chemical Science, 2023; and Itoh et al., Journal of Luminescence, 2009).", "With spin–orbit coupling a gap in r²SCAN+U is usually too narrow, so it needn't be nearer the real one than the gap without.", "r²SCAN+U can choose the wrong magnetic order, or give one to a crystal that really has none."], "caution": "The crystal's structure or ground state is in some doubt; see the notes after the results.", "structure": {"cell": {"a": 6.071, "c": 7.47}, "sites": [["K", "1a", 0, 0, 0], ["K", "2d", "1/3", "2/3", 0.3333], ["U", "2d", "1/3", "2/3", 0.8329], ["Np", "1b", 0, 0, 0.5], ["O", "3e", 0.5, 0, 0], ["O", "6i", 0.1657, 0.8343, 0.6673]], "relaxed_in": "r²SCAN+U (U = 1 eV on uranium and 1 eV on Np)", "starting_structure": "a calculated one from the Alexandria database"}, "values": {"filled_shells": {"K 3p": {"electrons_per_atom": 6.0, "centre_eV": -12.92, "lower_mark_eV": -13.0, "upper_mark_eV": -12.9}, "U 6d": {"electrons_per_atom": 1.6, "centre_eV": -3.86, "lower_mark_eV": -4.8, "upper_mark_eV": -2.8}, "U 5f": {"electrons_per_atom": 2.6, "centre_eV": -1.62, "lower_mark_eV": -3.5, "upper_mark_eV": -0.1}, "Np 6d": {"electrons_per_atom": 1.6, "centre_eV": -3.84, "lower_mark_eV": -4.8, "upper_mark_eV": -2.8}, "Np 5f": {"electrons_per_atom": 3.6, "centre_eV": -1.71, "lower_mark_eV": -3.5, "upper_mark_eV": -0.1}, "O 2p": {"electrons_per_atom": 4.7, "centre_eV": -2.89, "lower_mark_eV": -4.4, "upper_mark_eV": -1.7}}, "shares_within_0.3_eV_of_the_valence_band_top_percent": {"U 5f": 67, "Np 5f": 24, "O 2p": 8, "the rest": 1}, "shares_within_0.3_eV_of_the_conduction_band_bottom_percent": {"Np 5f": 76, "U 5f": 11, "O 2p": 9, "U 6d": 1, "the rest": 3}, "shares_of_the_highest_filled_state_percent": {"Np 5f": 66, "O 2p": 29, "U 5f": 3, "the rest": 1}, "shares_of_the_lowest_empty_state_percent": {"Np 5f": 71, "U 5f": 15, "O 2p": 8, "U 6d": 2, "the rest": 4}}, "ground_state": {"method": "r²SCAN+U", "program": "dft", "energy_above_hull_meV_per_atom": 15, "magnetic_order": "antiferromagnetic"}, "notes_on_the_results": {"notes": ["The highest energy at which K 3p holds most of the states is −12.86 eV, and the next band begins 7.55 eV above that.", "The remaining notes are on the crystal's structure and ground state.", "The electrons with a U may settle in several states, and this is the lowest that a search found in this cell."]}, "run_times": {"this_property": ["r²SCAN+U single point with density of states (30 atoms, 75 k-points, 484-point k-mesh for the density of states, spin-polarised): 93 s on 16 vCPUs (Intel Xeon)."]}}